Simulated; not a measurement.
{"formula": "Bi(SeO3)Cl", "space_group": "Pnma", "property": "lattice thermal conductivity", "of": {"temperature_K": 300}, "method": {"name": "the phonons' Boltzmann equation with three-phonon, four-phonon and isotope scattering, and wave-like tunnelling between branches, on forces from r²SCAN", "program": "The DFT code, phono3py 4.13 and FourPhonon 1.3, with our own scripts for the force constants", "known_error": "In our test of r²SCAN near 300 K on 7 crystals with such strongly damped phonons, it was typically a factor of 1.4 from the measured value, and mostly too low."}, "notes": ["The conductivity is a mean over directions, for the perfect lattice as it is at 0 K, whether or not that survives to this temperature.", "The force constants were fitted to the forces in 58 randomly displaced supercells, with Born charges found by perturbation theory with r²SCAN.", "The strongest bonds set the cubic forces' share, which says little of a loosely held atom.", "The carriers' medians are weighted by the heat that each mode carries, and that of the free path needn't be the product of the other two. These medians follow whichever modes still carry the heat, so more scattering can raise them.", "Branches are counted from the lowest at each wavevector.", "The phonons' mesh has 315 wavevectors, and a listed mode's share of the heat is that of all its equivalent wavevectors together. The modes nearest Γ also stand for the longer waves that the mesh misses, so their shares, and those of the lowest frequencies, depend on the mesh. The four-phonon rates are sampled at random, so the lifetime and share of a mode that is scattered mostly that way can be far off.", "Tunnelling between branches is in the conductivity, and is left out of the shares of the heat and of the medians.", "Wavevectors q are in the reciprocal axes of the conventional cell.", "The vibrations are calculated without spin–orbit coupling, which can shift them with such heavy atoms.", "The remaining notes are on the crystal's structure and ground state.", "With spin–orbit coupling a gap in r²SCAN is usually too narrow, so it needn't be nearer the real one than the gap without."], "caution": "Some of these results are doubtful; see the notes after them.", "values": {"conductivity_W_per_m_K": 1.0, "conductivity_by_axis_W_per_m_K": {"a": 1.0, "b": 1.3, "c": 0.74}, "isotopically_pure_conductivity_W_per_m_K": 1.0, "conductivity_in_100_nm_grains_W_per_m_K": 0.93, "conductivity_by_axis_within_one_100_nm_grain_W_per_m_K": {"a": 0.89, "b": 1.2, "c": 0.67}, "frequency_below_which_heat_is_carried_in_100_nm_grains_cm-1": {"50%": 41, "90%": 280}, "percent_of_heat_by_the_lowest_three_branches_in_100_nm_grains": 49, "lattice_thermal_diffusivity_mm2_per_s": 0.56, "isochoric_heat_capacity_MJ_per_m3_K": 1.84, "heat_carriers": {"median_free_path_nm": 5.8, "median_speed_km_per_s": 1.7, "median_lifetime_ps": 3.6, "percent_of_heat_capacity_that_carries_half_the_heat": 1.3}, "frequency_below_which_heat_is_carried_cm-1": {"50%": 35, "90%": 234}, "percent_of_heat_by_frequency_cm-1": {"0 to 50": 63, "50 to 100": 14, "100 to 150": 8, "150 to 200": 4, "200 to 250": 2, "250 to 300": 2, "300 to 350": 1, "350 to 400": 2, "over 400": 4}, "percent_of_heat_by_branch": {"1": 22, "2": 18, "3": 15, "4": 5, "5": 3, "6": 1, "7 to 72": 35}, "modes_that_carry_the_most_heat": [{"branch": 3, "at": "q = (1/5, 0, 0)", "equivalent_wavevectors": 2, "frequency_cm-1": 18, "speed_km_per_s": 3.1, "lifetime_ps": 25, "percent_of_heat": 3.0}, {"branch": 2, "at": "q = (1/5, 0, 0)", "equivalent_wavevectors": 2, "frequency_cm-1": 15, "speed_km_per_s": 2.6, "lifetime_ps": 34, "percent_of_heat": 2.9}, {"branch": 1, "at": "q = (2/5, 0, 1/7)", "equivalent_wavevectors": 4, "frequency_cm-1": 18, "speed_km_per_s": 2.9, "lifetime_ps": 15, "percent_of_heat": 2.6}, {"branch": 1, "at": "q = (1/5, 0, 0)", "equivalent_wavevectors": 2, "frequency_cm-1": 11, "speed_km_per_s": 1.9, "lifetime_ps": 47, "percent_of_heat": 2.2}, {"branch": 2, "at": "q = (0, 1/9, 0)", "equivalent_wavevectors": 2, "frequency_cm-1": 13, "speed_km_per_s": 1.9, "lifetime_ps": 33, "percent_of_heat": 2.1}, {"branch": 1, "at": "q = (1/5, 1/9, 1/7)", "equivalent_wavevectors": 8, "frequency_cm-1": 15, "speed_km_per_s": 1.8, "lifetime_ps": 13, "percent_of_heat": 2.0}, {"branch": 3, "at": "q = (1/5, 1/9, 0)", "equivalent_wavevectors": 4, "frequency_cm-1": 32, "speed_km_per_s": 3.3, "lifetime_ps": 6.7, "percent_of_heat": 2.0}, {"branch": 2, "at": "q = (0, 0, 1/7)", "equivalent_wavevectors": 2, "frequency_cm-1": 17, "speed_km_per_s": 2.3, "lifetime_ps": 21, "percent_of_heat": 1.8}], "heat_capacity_weighted_anharmonic_linewidth_percent_of_frequency": 6.2, "cubic_forces_at_classical_thermal_displacements_percent_of_harmonic": 15, "four_phonon_percent_of_heat_carrying_phonons_scattering": 16, "tunnelling_percent_of_conductivity": 31}, "structure": {"cell": {"a": 11.904, "b": 5.336, "c": 7.006}, "sites": [["Bi", "4c", 0.0497, 0.25, 0.2049], ["Se", "4c", 0.2886, 0.25, 0.5131], ["Cl", "4c", 0.4395, 0.25, 0.8913], ["O", "4c", 0.2302, 0.25, 0.2923], ["O", "8d", 0.1166, 0.5112, 0.976]], "relaxed_in": "r²SCAN", "starting_structure": "a measured one from the Crystallography Open Database"}, "ground_state": {"method": "r²SCAN", "program": "dft", "energy_above_hull_meV_per_atom": 0, "magnetic_order": "none"}, "notes_on_the_results": {"notes": ["The conductivity would be 15% higher without four-phonon scattering, and 1% lower in the relaxation-time approximation.", "Our own correction for the longest sound waves, which phono3py's mesh samples poorly, gives 8% of the conductivity.", "The grains' walls are taken to scatter every phonon. The conductivity in grains includes 0.32 W/(m K) of tunnelling, which was calculated again with the walls' scattering added to the modes' widths. The values by axis within one grain include tunnelling.", "Tunnelling isn't calculated again for the mean values without four-phonon scattering and with one isotope of each element, but is held at 0.32 W/(m K).", "By the fitted force constants, the lowest optical mode at Γ is 37 cm⁻¹, moving the atoms mostly along b, with 79% of its kinetic energy on Bi and 13% on Se; and the lowest mode of the waves that double the cell, at q = (1/2, 0, 0), is 26 cm⁻¹, moving the atoms mostly along b, with 65% of its kinetic energy on Bi, 21% on Se and 10% on O. Under 40 cm⁻¹ the fit can be off by tens of cm⁻¹, and can hide a weak instability. A mode can be low because its atoms are heavy, so these shares needn't show which atom is held most loosely. But a separate calculation by frozen waves gave 27 cm⁻¹ for the lowest optical mode at Γ. So at least one of the two calculations is off there, and the conductivity may be too.", "At 300 K its phonons are strongly damped. Heat then also shifts their frequencies, which is left out, and can change the value by a third or more.", "A separate calculation of its harmonic spectrum, by frozen waves, found no imaginary mode at its own wavevectors.", "The remaining notes are on the crystal's structure and ground state.", "The crystal's relaxation began in space group Pna2_1 with 24 atoms in the primitive cell, and ended within 0.03 Å of the higher symmetry of space group Pnma.", "Without spin–orbit coupling, a wide gap in r²SCAN of an oxide of Bi is typically within about 10% of the measured edge of absorption."]}, "run_times": {"this_property": ["Drawing of randomly displaced supercells: 3 s on 4 vCPUs (AMD EPYC).", "r²SCAN single point, 54 runs: from 6 s (96 atoms, 2 k-points) to 44 s (120 atoms, 6 k-points) on 16 vCPUs, summing to 14 min.", "r²SCAN single point, 8 runs (72 atoms, 2 k-points): 13 to 22 s each on 4 vCPUs, summing to 2.5 min.", "r²SCAN DFPT permittivity and Born charges with their ground state (24 atoms, 24 k-points, further k-points of its own for the field's response): 29 s on 16 vCPUs (AMD EPYC).", "phono3py and FourPhonon, phonon Boltzmann transport with three-phonon scattering and randomly sampled four-phonon processes, after a fit of force constants to given forces (24 atoms, 315 three-phonon q-points): 6.1 min on 16 vCPUs (AMD EPYC).", "Together these used 5.5 vCPU-hours."]}}